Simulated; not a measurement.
{"fragment": "CH3CHOH", "formula": "C2H5O", "covered_by": "C2H5*, 5 in the cell, or 4.9 a nm²", "face": "Ru(0001)", "about": "Part of a network of reactions for the thermal atomic layer deposition of Ru on itself. The slab was cut from the crystal at rev-vdW-DF2's lattice (a = 2.711, c = 4.276 Å), and is 6.4 Å thick, with its lowest 50% of atoms held. In rev-vdW-DF2's tests of this slab with Cl, CO and an adatom, a finer k-mesh than the energies' moved an energy of adsorption by up to 0.01 eV (0.5%), a wider cell (where the site was the same) by 0.01 eV (0.6%), and more held layers by 0.07 eV (3.3%), where the percentages are of those energies' mean size.", "method": "Plane-wave PAW DFT in our DFT code. rev-vdW-DF2 made the structures and vibrations, from starts that learned potentials proposed, and r²SCAN+rVV10, optB88-vdW and RPBE are single points on those structures. optB88-vdW is close kin to rev-vdW-DF2, so their agreement shows little. RPBE has no dispersion, so it binds large fragments too weakly, to the slab and to each other. A star marks what is adsorbed. Energies are electronic, with no zero-point energy unless they say so. PET-MAD ran with D3 dispersion. The slab is Ru64, with its lowest 32 atoms held, in a cell of 1.02 nm² by 25 Å, with a dipole correction. Its k-mesh is 2×2 shifted for structures and 3×3 shifted for energies, which are extrapolated from a Gaussian smearing of 0.2 eV. Each energy had a search for lower electronic states. rev-vdW-DF2's also tested for a magnet, and the other methods have spin only where it found one. In a bond or a structure the slab's atoms are marked (s) and the layer's (l), and z is from the slab's highest atom under the layer alone. Atoms count as bonded within 1.22 times the sum of their covalent radii plus 0.1 Å, and hollows of different stacking aren't told apart. Wavenumbers are with the slab held still, so by the reduced mass the stretch of a bond to one of its atoms is too low, by up to about half where that atom is much the lighter. The layer is held still too, so the stretch of a heavy atom's bond to one of its light atoms can be several times too low. The layer's copies are spectators, and whatever the equation names is added to them. Every structure has that same count, which stay whole on the slab but are arranged anew, and its energy is taken against the layer alone, as its own search arranged it, which needn't be the lowest way. What is added can squeeze the spectators into the rest of a small cell, which can cost more than on a wide face at this coverage. Only a metal atom that is added, bare or in a complex, may bond to spectators, and not if one of its ligands is their like. Any other bond to one counts as another species, and so as another step. Whether such a layer would form, or last at a process's temperature, isn't tested here.", "the_layer_alone_in_rev-vdW-DF2": {"copies_by_their_bonds": {"C to 3 Ru; H to 1 Ru": 2, "C to 2 Ru": 1, "C to 3 Ru; H to 1 Ru (×2)": 1, "C to 1 Ru": 1}}, "known_errors": ["Against 9 binding energies of H, O and small molecules on Ru, Rh and Ir, derived from measurements, the mean absolute error was 0.33 eV (29% of the mean size) in rev-vdW-DF2, 0.49 (43%) in r²SCAN+rVV10, 0.33 (29%) in optB88-vdW and 0.29 (25%) in RPBE. In rev-vdW-DF2, all of them were too strong. RPBE's error is mostly that of NH₃ and two alkanes, which it binds too weakly or not at all. In rev-vdW-DF2, 7 differences between them of over 0.2 eV (0.61 on average) were 25% off, and 100% had the right sign. So rev-vdW-DF2 missed our pass mark (0.2 eV and 25%, with differences under 50% off and 85% right in sign). Trends between faces are barely tested. No measured case had a halogen, a precursor or a large ligand, or was on Mo or a compound.", "That check is of clean faces. Among spectators only two values were checked, water's binding among O on Ru and CO's barrier to burning among O on Rh (with 0.44 of a layer, against the measured 0.5), and the mean absolute error was 0.18 eV (20% of the mean size) in rev-vdW-DF2, 0.33 (37%) in r²SCAN+rVV10, 0.18 (21%) in optB88-vdW and 0.27 (30%) in RPBE. These are too few for a pass.", "A lower arrangement may exist. A fragment that is no step's reactant has seldom had such a start.", "Of 161 random states and tops on covered faces, a search twice as long from another seed found one lower by over 0.1 eV for 29 (18%), by 1.12 eV at most, and only a higher one for 25. It found one for 1 of the 2 that had none.", "In 14 random cases with no spin in the narrower cells, VASP's r²SCAN+rVV10 gave the saddles' heights over their two ends within 0.008 eV of this program's on average (1.0% of their mean size), and 0.04 eV at worst."], "search": "The learned potential PET-MAD relaxed 72 starts, and then 32 changes to the lowest. Some were set aside, as a spectator broke up (9 starts). Another learned potential relaxed the lowest again. DFT relaxed 5 of the proposed structures.", "reaction": "2 CH4(g) + H2O(g) → CH3CHOH* + 2.5 H2(g)", "its_energy_eV": {"covered": {"rev-vdW-DF2": 1.82, "r²SCAN+rVV10": 1.79, "optB88-vdW": 1.73, "RPBE": 3.61, "range": "1.88 eV, 84% of their mean size (0.09 eV without RPBE)", "signs": "agree"}, "clean": {"rev-vdW-DF2": 1.23, "r²SCAN+rVV10": 1.24, "optB88-vdW": 1.26, "RPBE": 2.47}}, "rise_from_the_clean_face_eV": {"rev-vdW-DF2": 0.59, "r²SCAN+rVV10": 0.55, "optB88-vdW": 0.48, "RPBE": 1.14, "range": "0.66 eV, 96% of their mean size (0.11 eV without RPBE)", "signs": "agree"}, "in_rev-vdW-DF2": {"bonded": "C to 1 Ru; O to 1 Ru", "bonded_on_the_clean_face": "C to 2 Ru; H to 1 Ru; O to 1 Ru", "bonds_to_the_slab_Å": {"C5–Ru(s)": [2.17], "O7–Ru(s)": [2.2]}, "own_bonds_Å": {"C1–H2": 1.1, "C1–H3": 1.11, "C1–H4": 1.1, "C1–C5": 1.52, "C5–H6": 1.09, "C5–O7": 1.5, "O7–H8": 0.98}, "bader_charge_e": -0.28, "bader_charges_e": {"C1": 0.01, "H2": 0.01, "H3": -0.02, "H4": -0.02, "C5": 0.19, "H6": 0.01, "O7": -1.02, "H8": 0.55}, "work_function_eV": {"the_layer_alone": 3.69, "with_it": 3.44}, "wavenumbers_cm-1": "129 161 174 218 258 314 402 465 505 718 910 979 998 1110 1209 1308 1337 1421 1433 2880 2965 3035 3069 3599", "to_the_nearest_spectators_Å": ["H8–H(l) 1.81", "H6–H(l) 1.96", "H2–H(l) 2.15"], "structure_Å": "C1 0.00 0.00 3.19; H2 -0.70 -0.83 3.37; H3 0.09 0.57 4.14; H4 0.98 -0.44 2.95; C5 -0.55 0.89 2.09; H6 -1.54 1.23 2.42; O7 0.22 2.18 2.10; H8 1.13 1.98 2.41; Ru(s) -0.81 0.24 0.04; Ru(s) 0.50 2.54 -0.05; H(l) 2.63 2.55 3.25; H(l) -2.76 2.68 1.92; H(l) -0.84 -2.94 3.02"}, "run_times": ["a search for a fragment's layers with the learned potential PET-MAD (141 atoms): 2,943 s on 16 vCPUs (AMD EPYC).", "anneals by molecular dynamics, and relaxations with a learned potential, and not DFT (99 atoms): 108 s on one shared H100.", "relaxations with a learned potential, and not DFT, 2 runs (99 to 107 atoms): 1 to 2 s each on one shared H100.", "rev-vdW-DF2 relaxation of a slab in our DFT code, 10 runs (99 to 107 atoms): 84 to 252 s each on 16 vCPUs (AMD EPYC, Intel Xeon).", "rev-vdW-DF2 single point on a slab in our DFT code, with a search for lower electronic states, 3 runs (99 to 107 atoms): 53 to 311 s each on 16 vCPUs (AMD EPYC, Intel Xeon).", "a search for a fragment's poses with the learned potential PET-MAD (72 atoms): 508 s on 16 vCPUs (AMD EPYC).", "a search for a fragment's poses among spectators with the learned potential PET-MAD (107 atoms): 712 s on 16 vCPUs (AMD EPYC).", "r²SCAN+rVV10 single point on a slab in our DFT code, with a search for lower electronic states, 2 runs (99 to 107 atoms): 129 to 187 s each on 16 vCPUs (AMD EPYC).", "optB88-vdW single point on a slab in our DFT code, with a search for lower electronic states, 2 runs (99 to 107 atoms): 46 to 52 s each on 16 vCPUs (AMD EPYC).", "RPBE single point on a slab in our DFT code, with a search for lower electronic states, 2 runs (99 to 107 atoms): 36 to 39 s each on 16 vCPUs (AMD EPYC).", "rev-vdW-DF2 force constants of an adsorbate by finite differences in our DFT code, 2 runs (107 atoms): 425 to 571 s each on 16 vCPUs (AMD EPYC, Intel Xeon)."]}